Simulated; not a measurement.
{"formula": "Mn5Si3", "space_group": "P6_3/mcm", "property": "relaxed structure and ground state", "method": {"name": "vdW-DF2", "program": "VASP 6.6.1", "in_general": "The crystal is relaxed with density functional theory in VASP, a plane-wave PAW code, using vdW-DF2, a nonlocal van der Waals functional, with spin. DFT starts from a learned potential's guess (PET-MAD or PET-OMat) where that lies near the starting structure, and from the starting structure too where the guess goes far. A few collinear magnetic orders are tried wherever a moment survives, and the relaxation keeps the starting symmetry unless such an order lowers it. All this is at 0 K, for perfectly ordered crystals, without zero-point energy, spin–orbit coupling or a Hubbard U. VASP gives the energies, forces and stresses, and our own optimiser moves the atoms and the cell, with the stress corrected for the finite cutoff.", "caveats": ["This functional's exchange is a GGA's, which makes a magnetic insulator's gap far too narrow, or closes it. In our test rev-vdW-DF2 gave NiCl₂ 1.0 eV, where HSE06 gave 4.2."]}, "notes": ["This functional's exchange is a GGA's, which makes a magnetic insulator's gap far too narrow, or closes it. In our test rev-vdW-DF2 gave NiCl₂ 1.0 eV, where HSE06 gave 4.2."], "values": {"volume_Å3_per_atom": 13.03, "density_g_per_cm3": 5.72, "formation_energy_eV_per_atom": -0.102, "band_gap_eV": 0.0, "magnetic_order": "ferromagnetic", "net_spin_moment_μB_per_formula_unit": 11.68, "largest_atomic_spin_moment_μB": 2.73}, "structure": {"cell": {"a": 7.008, "c": 4.9}, "sites": [["Mn", "4d", "1/3", "2/3", 0], ["Mn", "6g", 0.2467, 0, 0.25], ["Si", "6g", 0.6044, 0, 0.25]], "relaxed_in": "vdW-DF2", "starting_structure": "a measured one from the Crystallography Open Database", "before_relaxation": {"space_group": "P6_3/mcm", "cell": {"a": 6.91, "c": 4.814}, "sites": [["Mn", "4d", "1/3", "2/3", 0], ["Mn", "6g", 0.2358, 0, 0.25], ["Si", "6g", 0.5992, 0, 0.25]]}}, "measured": ["Measured at an unlisted temperature: a = 6.910 Å and c = 4.814 Å (Acta Chemica Scandinavica, 1960; COD 9016260). The relaxed volume is 4.7% larger. In the measured cell, the relaxed fractional coordinates put every atom within 0.08 Å of its measured place."], "notes_on_the_results": {"notes": ["Relaxed Mn₅Si₃: space group P6_3/mcm, 16 atoms in the primitive cell, 13.03 Å³ per atom, 5.72 g/cm³", "Neighbours: Mn1 has 8 Mn (2 at 2.45 and 6 at 2.96 Å) and 6 Si at 2.48 Å. Mn2 has 5 Si (2 at 2.43, 1 at 2.51 and 2 at 2.66 Å) and 10 Mn (4 at 2.96, 2 at 2.99 and 4 at 3.00 Å). Si has 9 Mn at 2.43 to 2.66 Å and 2 Si at 2.85 Å.", "Formation energy: −0.102 eV per atom, from antiferromagnetic γ-Mn (space group I4/mmm, not its usual form) and Si (space group Fd-3m).", "Magnetism: ferromagnetic, with a net moment of 11.68 μB per formula unit (μ₀M = 1.306 T). The moments within atomic spheres, whose radii are about 0.4 of each atom's shortest bond and so grow with it, are Mn1 1.79, Mn2 2.73, Si −0.11 μB.", "This is the lowest state found from 16 collinear starts. On the structure relaxed from parallel spins, rougher runs with fewer k-points give the states these energies in meV per Mn, by the share of pairs that are opposed: parallel, 0; 1/3 of Mn1–Mn2 at 2.96 Å and 2/3 of Mn2–Mn2 at 3.00 Å, +23; none of Mn1–Mn2 at 2.96 Å and 1/3 of Mn2–Mn2 at 3.00 Å (1.5 to 2.6 μB on only 4/5 of the Mn), +27. With each relaxed and with the full k-points, the best other state lies 11.0 meV per Mn higher. The list leaves out further states, from +43 up.", "Band gap (vdW-DF2): none, so it is a metal. The density of states at the Fermi level, averaged over about 0.1 eV, is 0.81 per eV per atom. Its spin polarisation is 7%, in favour of the minority spin."]}, "run_times": {"this_calculation": ["VASP, vdW-DF2 single point, 23 runs: from 81 s (16 atoms, 175 k-points, light settings) to 65 min (32 atoms, 144 k-points, spin-polarised, light settings) on 32 vCPUs, summing to 2.9 h.", "The learned potential PET-OMat, finite-difference Hessian to precondition DFT's relaxation, 8 runs: from 8 s to 19 s (both of those: 16 atoms) on 4 vCPUs, summing to 91 s.", "VASP, vdW-DF2 relaxation, 8 runs: from 6.3 min (16 atoms, 150 k-points, spin-polarised, 4 steps) to 2.6 h (16 atoms, 150 k-points, spin-polarised, 26 steps) on 32 vCPUs, summing to 5.3 h.", "VASP, vdW-DF2 single point with band energies (16 atoms, 288 k-points, bands at 78 k-points, spin-polarised): 7.2 min on 32 vCPUs (AMD EPYC).", "Together these used 268 vCPU-hours."]}}